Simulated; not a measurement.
{"formula": "CuMgZnF6", "space_group": "P4_2nm", "property": "piezoelectric response", "method": {"name": "r²SCAN, from the Berry phases and stresses of strained cells, the Born charges and the vibrations at Γ, at 0 K", "program": "dft", "known_error": "In our tests of r²SCAN on three crystals like wurtzite, d₃₃ was 2 to 20% from the measured one, and a soft crystal's coefficients, or those whose electrons' and atoms' parts largely cancel, can be much further off; none of those tests was on a magnet."}, "notes": ["The coefficients are the independent ones of one domain, in Voigt's notation, with x along a and y in the plane of a and b. e is for a held strain, and d for a free crystal. Both change sign in the inverted crystal.", "The remaining notes are on the crystal's structure and ground state.", "r²SCAN can choose the wrong magnetic order, or give one to a crystal that really has none."], "caution": "The crystal's structure or ground state is in some doubt; see the notes after the results.", "structure": {"cell": {"a": 4.6, "c": 9.493}, "sites": [["Cu", "2a", 0, 0, 0], ["Mg", "2a", 0, 0, 0.3331], ["Zn", "2a", 0, 0, 0.669], ["F", "4c", 0.1977, 0.1977, 0.1724], ["F", "4c", 0.2041, 0.2041, 0.4975], ["F", "4c", 0.2021, 0.2021, 0.8322]], "relaxed_in": "r²SCAN", "starting_structure": "a calculated one from the Alexandria database"}, "values": {"largest_longitudinal_e_C_per_m2": null, "largest_longitudinal_d_pC_per_N": null, "largest_shear_d_pC_per_N": null, "size_of_hydrostatic_d_pC_per_N": null, "largest_longitudinal_g_mV_m_per_N": null, "largest_thickness_coupling_k2_percent": null, "largest_shear_thickness_coupling_k2_percent": null, "largest_clamped_film_e31f_C_per_m2": null, "largest_harvesting_figure_GPa": null, "e_C_per_m2": null, "d_pC_per_N": null}, "ground_state": {"method": "r²SCAN", "program": "dft", "energy_above_hull_meV_per_atom": 24, "magnetic_order": "antiferromagnetic"}, "notes_on_the_results": {"notes": ["No reliable coefficients were found. With the atoms free, the lowest eigenvalue of the elastic constants, which counts a shear's constant twice, is −31.8 GPa, and still −19.1 GPa with the vibrations and strains stiffened by their likely error, so in this method the structure is mechanically unstable. The lowest eigenvalue belongs to the strain ε₅, with x along a and y in the plane of a and b. What the strained cells gave in r²SCAN follows. Those numbers are for a cell that is held in this shape, and don't count as results. Elastic constants, with the atoms free and no field: C₁₁ = 147, C₁₂ = 107, C₁₃ = 89.5, C₃₃ = 189, C₄₄ = −15.5 and C₆₆ = 94.7 GPa. Piezoelectric stress coefficients, with x along a and y in the plane of a and b: e₁₅ = −0.25, e₃₁ = 0.03 and e₃₃ = 0.02 C/m².", "The remaining notes are on the crystal's structure and ground state.", "Without a U, the gap in r²SCAN of a compound with moments on an open d shell can be several times too narrow."]}, "run_times": {"this_property": ["r²SCAN finite-difference Γ-point phonons with their ground state (36 atoms, 72 k-points, spin-polarised): 48 min on 16 vCPUs (Intel Xeon).", "r²SCAN single point with Berry-phase polarisation, 64 runs (36 atoms, spin-polarised): from 43 s (112 k-points) to 7.7 min (128 k-points) on 16 vCPUs (Intel Xeon), summing to 2.1 h.", "HSE06 single point (36 atoms, 24 k-points, spin-polarised): 2.6 min on 16 vCPUs (Intel Xeon).", "HSE06 DFPT permittivity and Born charges with their ground state (36 atoms, 24 k-points, further k-points of its own for the field's response, spin-polarised): 22 min on 32 vCPUs (Intel Xeon).", "Together these used 59 vCPU-hours."]}}